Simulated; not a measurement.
{"formula": "Cs2ZrO3", "space_group": "Cmcm", "property": "orbital make-up of the electronic states", "method": {"name": "r²SCAN, with Löwdin's projections of the states", "program": "our DFT code", "known_error": "In our tests on 61 crystals, our DFT code and VASP agreed within 0.05 eV on a centre and 1 point on a share nine times in ten, but another choice of orbitals often changes a share by 10 to 60% of itself, and typically moves a centre by 0.1 eV, or by 0.3 for an early metal's d and 0.7 for a metal's p."}, "notes": ["Our DFT code projects the states on free atoms' orbitals, made orthogonal by Löwdin's method, and our own script averages over energy, so counts and shares are approximate.", "A shell's centre is the mean energy of the middle 80% of its filled states, over all its element's atoms, and its marks are the means around their 10% and 90% points. Its count includes its share of the bonds, so a formally empty shell has one too.", "What a shell has below the lowest energy that is counted, as in the 2s bands of N, O and F, is left out, so its count can be short.", "Energies are from the valence-band top, and states are counted down to −12 eV, or −17 for Cs 5p. A shell may have gaps between its marks, so its centre is a mean and needn't be a level. Weight in a distant band can pull a mark far out, and the centre too.", "The shares of the highest filled and the lowest empty state are means over any states that are degenerate with them. Those within 0.3 eV can differ, since a flatter band nearby can outweigh that state.", "The empty d shell of Cs isn't projected on, so the other atoms' shares take in part of that weight.", "These states are calculated without spin–orbit coupling, which would split Cs 5p.", "The remaining notes are on the crystal's structure and ground state.", "The gap in r²SCAN is typically 20 to 30% too narrow, by our tests."], "caution": "Some of these results are doubtful; see the notes after them.", "structure": {"cell": {"a": 11.35, "b": 7.73, "c": 5.954}, "sites": [["Cs", "8g", 0.1632, 0.1459, 0.25], ["Zr", "4c", 0, 0.5833, 0.25], ["O", "4c", 0, 0.8313, 0.25], ["O", "8e", 0.3824, 0, 0]], "relaxed_in": "r²SCAN", "starting_structure": "a calculated one from the Materials Project"}, "values": {"filled_shells": {"Cs 5p": {"electrons_per_atom": 5.9, "centre_eV": -7.26, "lower_mark_eV": -8.0, "upper_mark_eV": -6.6}, "Zr 4d": {"electrons_per_atom": 2.0, "centre_eV": -1.9, "lower_mark_eV": -2.9, "upper_mark_eV": -1.0}, "O 2p": {"electrons_per_atom": 5.1, "centre_eV": -1.09, "lower_mark_eV": -2.4, "upper_mark_eV": -0.2}}, "shares_within_0.3_eV_of_the_valence_band_top_percent": {"O 2p": 95, "the rest": 4}, "shares_within_0.3_eV_of_the_conduction_band_bottom_percent": {"Zr 4d": 38, "O 2p": 7, "the rest": 55}, "shares_of_the_highest_filled_state_percent": {"O 2p": 97, "the rest": 3}, "shares_of_the_lowest_empty_state_percent": {"Zr 4d": 39, "O 2p": 5, "the rest": 56}}, "ground_state": {"method": "r²SCAN", "program": "our DFT code", "energy_above_hull_meV_per_atom": 0, "magnetic_order": "none"}, "notes_on_the_results": {"notes": ["The highest energy at which Cs 5p holds most of the states is −6.46 eV, and the next band begins 3.75 eV above that.", "The rest of the states lies in shells that aren't named, such as most elements' outer s, or in no orbital, as between the atoms. At the conduction-band bottom it is so large that the named shells are a poor description. Most metals' empty p shells aren't projected on, so their neighbours' counts and shares take in part of that weight."]}, "run_times": {"this_property": ["Our DFT code, r²SCAN single point with density of states (12 atoms, 80 k-points, 810-point k-mesh for the density of states): 16 s on 16 vCPUs (AMD EPYC)."]}}